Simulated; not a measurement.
{"formula": "GaAlS3", "space_group": "P2_1/m", "property": "spin–orbit splittings at the band edges", "method": {"name": "r²SCAN with spin–orbit coupling", "program": "dft", "known_error": "In our tests on 11 semiconductors with no atom heavier than tellurium, r²SCAN's split-off energies were typically 5% under the measured ones (in Carrier and Wei, arXiv:cond-mat/0403409), while its gaps are usually too narrow, and its spin splittings have had only one test against measurement (Sakano et al., arXiv:1205.3005)."}, "notes": ["The bands, and so the gap, were made self-consistent with spin–orbit coupling, with no atom moved.", "The crystal has an inversion, which with time reversal keeps every level twofold, so no band's spins are split.", "Coordinates of k are in the reciprocal axes of the conventional cell.", "The remaining notes are on the crystal's structure and ground state.", "The gap in r²SCAN+rVV10 is typically 20 to 30% too narrow, by our tests."], "caution": "The crystal's structure or ground state is in some doubt; see the notes after the results.", "values": {"r²SCAN_gap_without_the_coupling_eV": 2.06, "r²SCAN_gap_with_the_coupling_eV": 2.06, "valence_top_at": "near k = (0, 0.11, 0)", "conduction_bottom_at": "near k = (0, 0.47, 0)", "valence_spin_splitting_meV": 0, "valence_spin_splitting_coefficient_α_eV_Å": 0, "conduction_spin_splitting_meV": 0, "conduction_spin_splitting_coefficient_α_eV_Å": 0}, "structure": {"cell": {"a": 6.779, "b": 3.518, "c": 8.88, "beta": 99.72}, "sites": [["Ga", "2e", 0.1843, 0.25, 0.3206], ["Al", "2e", 0.3263, 0.25, 0.8815], ["S", "2e", 0.435, 0.25, 0.1475], ["S", "2e", 0.7498, 0.25, 0.5328], ["S", "2e", 0.8985, 0.25, 0.1426]], "relaxed_in": "r²SCAN+rVV10", "starting_structure": "a calculated one from the Alexandria database"}, "ground_state": {"method": "r²SCAN+rVV10", "program": "dft", "energy_above_hull_meV_per_atom": 107, "magnetic_order": "none"}, "notes_on_the_results": {"notes": ["Without the coupling, neither edge is a threefold level that lies clear of the other bands, so no split-off energy is given.", "The remaining notes are on the crystal's structure and ground state.", "The crystal lies 107 meV per atom above another structure of this formula, one built by analogy with a form of GaCrSe₃, in space group Pnma."]}, "run_times": {"this_property": ["r²SCAN single point, 2 runs (10 atoms): 7 s (48 k-points) and 15 s (168 k-points) on 4 vCPUs (Intel Xeon).", "r²SCAN single point with band energies (10 atoms, 48 k-points, bands at 110 k-points): 8 s on 16 vCPUs (Intel Xeon).", "r²SCAN single point with band energies, 2 runs (10 atoms, 48 k-points): 8 s (bands at 9 k-points) and 12 s (bands at 28 k-points) on 4 vCPUs (Intel Xeon).", "r²SCAN+SOC single point with band energies (10 atoms, 48 k-points, with a search for the band edges over many further k-points): 12 s on 16 vCPUs (Intel Xeon).", "Together these used 8.1 vCPU-minutes."]}}